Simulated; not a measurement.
{"series": "Wet etching by NH₂OH, by its O, with 3 further water molecules: M(OH)₃–OM(OH)₃", "what_changes": "the element M", "about": "These values are gathered from the members' own records, and the series may have further members that aren't given here. A pair of members is compared in the methods that have both. The methods disagree on it if two put it in opposite orders, each by more than any stated margin, and it's otherwise too close to tell if one is within that margin. Signs are counted likewise. A percentage is null where the mean size is within the margin. Agreement between methods doesn't show that they're right.", "quantities": [{"quantity": "the free-energy barrier at 25 °C, in kJ/mol, as the largest rise from the separate reactants, their complex or an intermediate", "methods_and_checks": ["Each cluster is a free molecule, whose name gives the bond that breaks after a dash, or as atoms 1 and 2 of its SMILES, and one step's rate isn't a film's etch rate. The functionals' values are def2-TZVPD single points by PySCF 2.15.1, in SMD water unless another continuum is named, on B3LYP-D4's structures, which a learned potential proposed, and with B3LYP-D4's vibrations. Any CCSD(T) is Psi4 1.11's DLPNO, with MP2's correction to the basis limit and ωB97M-V's solvation. The separate reactants are the cluster alone, and the etchant with its waters, each at 1 mol/L but for water, which is pure. Every method's barrier is along the path whose top is the lowest found by ωB97M-V, though it may start from a minimum beside that path, and every method's highest free energy is on that same path, which needn't be the lowest by the other methods. These calculations missed their check against measurements. ωB97M-V's barriers are 13 kJ/mol (17%) off on average for molecules in water, and order 49 of 53 clearly different pairs rightly, but its differences are about as far off as the measured ones are large. Against films' etch rates it's 27 kJ/mol (30%) off for Si, Ge and their compounds, and 44 (54%) too low for metals' oxides. It orders only 24 of 35 clear pairs of films rightly, and wrongly makes nitride faster than silica in dilute HF, and Ge slower than Si in H₂O₂.", {"for": ["Sn(OH)₃–OSn(OH)₃", "Ti(OH)₃–OTi(OH)₃", "Zr(OH)₃–OZr(OH)₃", "Hf(OH)₃–OHf(OH)₃"], "about": "A metal starts with at most four neighbours here, fewer than it has in many solids, and so may react far more easily than its film. Its levels include its uptake of water, which is taken to be fast, so they aren't like for like with a nonmetal's. It can take up only the case's own few waters, which it shares with any second metal, so it may still have too few."}], "members": [{"member": "Ge(OH)₃–OGe(OH)₃", "note": "Associative.", "ωB97M-V": 52.6, "PBE0-D3(BJ)": 53.3, "r²SCAN-D4": 47.3, "LC-ωPBE-D3(BJ)": 57.7, "ωB97M-V in C-PCM": 54.9}, {"member": "Sn(OH)₃–OSn(OH)₃", "note": "Binding first.", "ωB97M-V": 41.9, "PBE0-D3(BJ)": 35.0, "r²SCAN-D4": 40.3, "LC-ωPBE-D3(BJ)": 38.5, "ωB97M-V in C-PCM": 38.5}, {"member": "Ti(OH)₃–OTi(OH)₃", "note": "Binding first.", "ωB97M-V": 40.7, "PBE0-D3(BJ)": 46.5, "r²SCAN-D4": 45.0, "LC-ωPBE-D3(BJ)": 32.2, "ωB97M-V in C-PCM": 52.8}, {"member": "Zr(OH)₃–OZr(OH)₃", "note": "Binding first.", "ωB97M-V": 53.9, "PBE0-D3(BJ)": 44.1, "r²SCAN-D4": 48.0, "LC-ωPBE-D3(BJ)": 50.7, "ωB97M-V in C-PCM": 65.1}, {"member": "Hf(OH)₃–OHf(OH)₃", "note": "Binding first.", "ωB97M-V": 56.6, "PBE0-D3(BJ)": 46.8, "r²SCAN-D4": 49.4, "LC-ωPBE-D3(BJ)": 53.0, "ωB97M-V in C-PCM": 64.7}], "agreement": {"margin": 4.0, "all methods": {"on_each_member's_sign": {"agree": 5, "disagree": 0}, "on_each_pair's_order": {"agree": 3, "disagree": 3, "too_close_to_tell": 4}}, "PBE0-D3(BJ) against ωB97M-V": {"on_each_member's_sign": {"agree": 5, "disagree": 0}, "on_each_pair's_order": {"agree": 4, "disagree": 0, "too_close_to_tell": 6}, "mean_difference": -4.0, "mean_absolute_difference_as_percent_of_the_mean_size": 13.4, "mean_absolute_difference_in_changes_between_members_as_percent_of_their_mean_size": 95.2}, "r²SCAN-D4 against ωB97M-V": {"on_each_member's_sign": {"agree": 5, "disagree": 0}, "on_each_pair's_order": {"agree": 4, "disagree": 0, "too_close_to_tell": 6}, "mean_difference": -3.14, "mean_absolute_difference_as_percent_of_the_mean_size": 9.9, "mean_absolute_difference_in_changes_between_members_as_percent_of_their_mean_size": 62.3}, "LC-ωPBE-D3(BJ) against ωB97M-V": {"on_each_member's_sign": {"agree": 5, "disagree": 0}, "on_each_pair's_order": {"agree": 6, "disagree": 0, "too_close_to_tell": 4}, "mean_difference": -2.72, "mean_absolute_difference_as_percent_of_the_mean_size": 9.7, "mean_absolute_difference_in_changes_between_members_as_percent_of_their_mean_size": 63.0}, "ωB97M-V in C-PCM against ωB97M-V": {"on_each_member's_sign": {"agree": 5, "disagree": 0}, "on_each_pair's_order": {"agree": 5, "disagree": 0, "too_close_to_tell": 5}, "mean_difference": 6.06, "mean_absolute_difference_as_percent_of_the_mean_size": 15.1, "mean_absolute_difference_in_changes_between_members_as_percent_of_their_mean_size": 91.1}}}, {"quantity": "the path's highest free energy above the separate reactants at 25 °C, in kJ/mol", "methods_and_checks": ["Each cluster is a free molecule, whose name gives the bond that breaks after a dash, or as atoms 1 and 2 of its SMILES, and one step's rate isn't a film's etch rate. The functionals' values are def2-TZVPD single points by PySCF 2.15.1, in SMD water unless another continuum is named, on B3LYP-D4's structures, which a learned potential proposed, and with B3LYP-D4's vibrations. Any CCSD(T) is Psi4 1.11's DLPNO, with MP2's correction to the basis limit and ωB97M-V's solvation. The separate reactants are the cluster alone, and the etchant with its waters, each at 1 mol/L but for water, which is pure. Every method's barrier is along the path whose top is the lowest found by ωB97M-V, though it may start from a minimum beside that path, and every method's highest free energy is on that same path, which needn't be the lowest by the other methods. These calculations missed their check against measurements. ωB97M-V's barriers are 13 kJ/mol (17%) off on average for molecules in water, and order 49 of 53 clearly different pairs rightly, but its differences are about as far off as the measured ones are large. Against films' etch rates it's 27 kJ/mol (30%) off for Si, Ge and their compounds, and 44 (54%) too low for metals' oxides. It orders only 24 of 35 clear pairs of films rightly, and wrongly makes nitride faster than silica in dilute HF, and Ge slower than Si in H₂O₂.", {"for": ["Sn(OH)₃–OSn(OH)₃", "Ti(OH)₃–OTi(OH)₃", "Zr(OH)₃–OZr(OH)₃", "Hf(OH)₃–OHf(OH)₃"], "about": "A metal starts with at most four neighbours here, fewer than it has in many solids, and so may react far more easily than its film. Its levels include its uptake of water, which is taken to be fast, so they aren't like for like with a nonmetal's. It can take up only the case's own few waters, which it shares with any second metal, so it may still have too few."}], "members": [{"member": "Ge(OH)₃–OGe(OH)₃", "ωB97M-V": 52.6, "PBE0-D3(BJ)": 53.3, "r²SCAN-D4": 42.6, "LC-ωPBE-D3(BJ)": 57.7, "ωB97M-V in C-PCM": 54.9}, {"member": "Sn(OH)₃–OSn(OH)₃", "ωB97M-V": -67.5, "PBE0-D3(BJ)": -53.5, "r²SCAN-D4": -82.9, "LC-ωPBE-D3(BJ)": -65.6, "ωB97M-V in C-PCM": -74.9}, {"member": "Ti(OH)₃–OTi(OH)₃", "ωB97M-V": 26.1, "PBE0-D3(BJ)": 42.2, "r²SCAN-D4": 22.2, "LC-ωPBE-D3(BJ)": 25.6, "ωB97M-V in C-PCM": 31.1}, {"member": "Zr(OH)₃–OZr(OH)₃", "ωB97M-V": -44.0, "PBE0-D3(BJ)": -25.7, "r²SCAN-D4": -46.4, "LC-ωPBE-D3(BJ)": -44.8, "ωB97M-V in C-PCM": -75.4}, {"member": "Hf(OH)₃–OHf(OH)₃", "ωB97M-V": -64.0, "PBE0-D3(BJ)": -44.4, "r²SCAN-D4": -64.9, "LC-ωPBE-D3(BJ)": -65.2, "ωB97M-V in C-PCM": -98.1}], "agreement": {"margin": 4.0, "all methods": {"on_each_member's_sign": {"agree": 5, "disagree": 0}, "on_each_pair's_order": {"agree": 8, "disagree": 1, "too_close_to_tell": 1}}, "PBE0-D3(BJ) against ωB97M-V": {"on_each_member's_sign": {"agree": 5, "disagree": 0}, "on_each_pair's_order": {"agree": 9, "disagree": 0, "too_close_to_tell": 1}, "mean_difference": 13.7, "mean_absolute_difference_as_percent_of_the_mean_size": 27.0, "mean_absolute_difference_in_changes_between_members_as_percent_of_their_mean_size": 12.7}, "r²SCAN-D4 against ωB97M-V": {"on_each_member's_sign": {"agree": 5, "disagree": 0}, "on_each_pair's_order": {"agree": 9, "disagree": 0, "too_close_to_tell": 1}, "mean_difference": -6.52, "mean_absolute_difference_as_percent_of_the_mean_size": 12.8, "mean_absolute_difference_in_changes_between_members_as_percent_of_their_mean_size": 11.1}, "LC-ωPBE-D3(BJ) against ωB97M-V": {"on_each_member's_sign": {"agree": 5, "disagree": 0}, "on_each_pair's_order": {"agree": 9, "disagree": 0, "too_close_to_tell": 1}, "mean_difference": 0.9, "mean_absolute_difference_as_percent_of_the_mean_size": 3.7, "mean_absolute_difference_in_changes_between_members_as_percent_of_their_mean_size": 4.6}, "ωB97M-V in C-PCM against ωB97M-V": {"on_each_member's_sign": {"agree": 5, "disagree": 0}, "on_each_pair's_order": {"agree": 8, "disagree": 0, "too_close_to_tell": 2}, "mean_difference": -13.1, "mean_absolute_difference_as_percent_of_the_mean_size": 31.5, "mean_absolute_difference_in_changes_between_members_as_percent_of_their_mean_size": 33.9}}}, {"quantity": "the free energy of the whole reaction with the neutral reagent, between separate molecules with no explicit water at 25 °C, in kJ/mol", "methods_and_checks": ["Each cluster is a free molecule, whose name gives the bond that breaks after a dash, or as atoms 1 and 2 of its SMILES, and one step's rate isn't a film's etch rate. The functionals' values are def2-TZVPD single points by PySCF 2.15.1, in SMD water unless another continuum is named, on B3LYP-D4's structures, which a learned potential proposed, and with B3LYP-D4's vibrations. Any CCSD(T) is Psi4 1.11's DLPNO, with MP2's correction to the basis limit and ωB97M-V's solvation. The separate reactants are the cluster alone, and the etchant with its waters, each at 1 mol/L but for water, which is pure.", "Against eight measured equilibria, ωB97M-V's net reactions are 28 kJ/mol (109%) too favourable for the four in which HF replaces a borate's OH, and 6 (47%) off on average for the rest."], "members": [{"member": "Ge(OH)₃–OGe(OH)₃", "ωB97M-V": 6.5, "PBE0-D3(BJ)": 8.3, "r²SCAN-D4": 5.0, "LC-ωPBE-D3(BJ)": 8.6, "CCSD(T)": 6.0, "ωB97M-V in C-PCM": 10.7}, {"member": "Sn(OH)₃–OSn(OH)₃", "ωB97M-V": 6.8, "PBE0-D3(BJ)": 8.1, "r²SCAN-D4": 5.3, "LC-ωPBE-D3(BJ)": 8.8, "CCSD(T)": 10.6, "ωB97M-V in C-PCM": 9.1}, {"member": "Ti(OH)₃–OTi(OH)₃", "ωB97M-V": -13.4, "PBE0-D3(BJ)": -14.2, "r²SCAN-D4": -19.4, "LC-ωPBE-D3(BJ)": -16.1, "CCSD(T)": -4.4, "ωB97M-V in C-PCM": -13.5}, {"member": "Zr(OH)₃–OZr(OH)₃", "ωB97M-V": -12.9, "PBE0-D3(BJ)": -12.8, "r²SCAN-D4": -16.1, "LC-ωPBE-D3(BJ)": -14.9, "CCSD(T)": -8.0, "ωB97M-V in C-PCM": -21.9}, {"member": "Hf(OH)₃–OHf(OH)₃", "ωB97M-V": -9.8, "PBE0-D3(BJ)": -10.5, "r²SCAN-D4": -13.6, "LC-ωPBE-D3(BJ)": -12.5, "CCSD(T)": -6.1, "ωB97M-V in C-PCM": -18.2}], "agreement": {"margin": 4.0, "all methods": {"on_each_member's_sign": {"agree": 5, "disagree": 0}, "on_each_pair's_order": {"agree": 6, "disagree": 1, "too_close_to_tell": 3}}, "PBE0-D3(BJ) against ωB97M-V": {"on_each_member's_sign": {"agree": 5, "disagree": 0}, "on_each_pair's_order": {"agree": 6, "disagree": 0, "too_close_to_tell": 4}, "mean_difference": 0.34, "mean_absolute_difference_as_percent_of_the_mean_size": 9.5, "mean_absolute_difference_in_changes_between_members_as_percent_of_their_mean_size": 12.0}, "r²SCAN-D4 against ωB97M-V": {"on_each_member's_sign": {"agree": 5, "disagree": 0}, "on_each_pair's_order": {"agree": 6, "disagree": 0, "too_close_to_tell": 4}, "mean_difference": -3.2, "mean_absolute_difference_as_percent_of_the_mean_size": 32.4, "mean_absolute_difference_in_changes_between_members_as_percent_of_their_mean_size": 18.9}, "LC-ωPBE-D3(BJ) against ωB97M-V": {"on_each_member's_sign": {"agree": 5, "disagree": 0}, "on_each_pair's_order": {"agree": 6, "disagree": 0, "too_close_to_tell": 4}, "mean_difference": -0.66, "mean_absolute_difference_as_percent_of_the_mean_size": 23.3, "mean_absolute_difference_in_changes_between_members_as_percent_of_their_mean_size": 23.9}, "CCSD(T) against ωB97M-V": {"on_each_member's_sign": {"agree": 5, "disagree": 0}, "on_each_pair's_order": {"agree": 6, "disagree": 0, "too_close_to_tell": 4}, "mean_difference": 4.18, "mean_absolute_difference_as_percent_of_the_mean_size": 44.3, "mean_absolute_difference_in_changes_between_members_as_percent_of_their_mean_size": 33.8}, "ωB97M-V in C-PCM against ωB97M-V": {"on_each_member's_sign": {"agree": 5, "disagree": 0}, "on_each_pair's_order": {"agree": 6, "disagree": 0, "too_close_to_tell": 4}, "mean_difference": -2.2, "mean_absolute_difference_as_percent_of_the_mean_size": 48.6, "mean_absolute_difference_in_changes_between_members_as_percent_of_their_mean_size": 62.0}}}]}